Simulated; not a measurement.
{"material": "amorphous SiO₂/largely crystalline HfO₂ with an oxide layer of 75% Mo and 25% Pa", "family": "dipole layers between amorphous silica and largely crystalline hafnia", "design": {"dopant": "Pa", "codopant": "Mo", "share": 75}, "added_cations_1e14_per_cm2": {"Mo": 5.44, "Pa": 1.81}, "method": "Learned potentials made this structure. NEP89 quenched the two films, and PET-MAD relaxed them, and then, with every mass set to 25 u, melted the middle of the stack at 5000 K, held it at 3200 K for 4.5 ps, cooled it to 1400 K in 9 ps and then to 100 K, and relaxed it. r²SCAN at 500 eV (PAW, Γ point, dipole correction) then relaxed it for up to 12 steps, towards 0.12 eV/Å. Atoms tagged 0 stayed where the potentials put them, and those tagged 2 moved as one body. The undoped stacks' and crystalline oxides' values were calculated beforehand in the DFT code, with the same PAW files. A threshold shift is the vacuum step of a blank, which is the same stack with a layer of HfO₂, less this stack's.", "check_against_measurements": "This method missed its check: for six elements, differences between mean shifts were 0.32 V off, where 0.25 was allowed and predicting no change gives 0.44. That supports a large change's direction, and not its size. The other quantities are unchecked. No measured shift was compared for Mo. No measured shift was compared for Pa.", "limits": "There is no silicon channel, gate metal or fixed charge, and the layer was put at the interface by hand. The potentials have no explicit long-range electrostatics. PET-MAD's energies favour large dipoles more than r²SCAN's do, so it probably exaggerates differences between layers. The slab's free faces can set its gap. The melt's height is fixed by an assumed volume for each oxide, which the added thickness mostly repeats.", "note": "This is one small glass. Its step scatters from glass to glass by 0.6 to 1.2 V, depending on the layer, so only the mean of many is a prediction. A state's shares are as the DFT code divides it among the atoms, and another division would give other shares.", "zero_of_the_shifts": "The blank only adds HfO₂ to HfO₂, which should shift nothing, yet its vacuum step lies 0.26 ± 0.05 V from that of the stack with no layer, for an unknown cause. So the zero of these shifts is unsure by about that much, and those from the blank were mostly more negative than the measured ones. This layer's mean shift is negative from the blank and positive from the stack with no layer, so the calculation doesn't show which way it moves a threshold.", "threshold_shift_of_all_cells_V": {"mean": -0.238, "standard_error": 0.08, "cells": 124, "mean_from_the_stack_with_no_layer": 0.026}, "r2SCAN": {"vacuum_step_hafnia_less_silica_eV": -1.401, "slab_gap_eV": 2.981, "highest_filled_state_shares": {"O": 0.95, "Si": 0.0, "Hf": 0.04, "Pa": 0.01, "Mo": 0.0}, "lowest_empty_state_shares": {"O": 0.37, "Si": 0.01, "Hf": 0.01, "Pa": 0.03, "Mo": 0.58}, "threshold_shift_V": -0.39, "largest_force_left_eV_per_angstrom": 0.517, "dopants": {"Mo": {"effective_coordination_number": 3.97, "oxygen_bond_angstrom": 1.783, "share_of_its_oxygens_on_Si": 0.2, "share_of_its_oxygens_on_Hf": 0.28}, "Pa": {"effective_coordination_number": 5.23, "oxygen_bond_angstrom": 2.168, "share_of_its_oxygens_on_Si": 0.09, "share_of_its_oxygens_on_Hf": 0.27}}, "Si_O_Si_bridges": 45, "oxygens_on_one_Si": 6, "O_O_bonds": 0}, "structure_from_the_learned_potentials": {"cell_angstrom": [10.5, 10.5, 31.0], "elements": "O O Si O Si O Si O O O O Si O Si O O Si O O O O O O Si O O O O Si O O O Si Si Si O O Si O O Si O Si O O Si Si O O Si O Si Si O Si Si O O O O O O O O O O O Si O O Si Si Hf O O Hf O Hf Hf O O O O O O Hf O Hf O O O O O Hf Hf O Hf Hf O O Hf Hf O O Hf Hf Hf O O Hf O Hf O O O O O O Hf Hf O O O Hf O Hf O O O O O O O O O O O O Hf O O O Hf Hf O O O O Pa Mo O Mo Mo O O O O O Pa O Mo O O O O O O O O O Mo Mo O O O", "tags": "1110001100010010101011111100111101111010010011000101000010111001101101012222221122122222112122221221112112112121112222121212112111211111211211211111111111111111111111111111111", "positions_angstrom": [[8.608, 4.118, 10.447], [3.173, 5.929, 10.069], [0.454, 7.179, 11.371], [10.055, 2.446, 9.207], [4.059, 4.326, 6.257], [10.076, 6.903, 8.049], [3.158, 6.426, 11.625], [0.418, 3.4, 11.466], [9.13, 8.247, 6.17], [6.52, 6.773, 8.012], [8.006, 0.011, 6.102], [4.424, 9.025, 10.954], [5.602, 4.932, 6.191], [1.937, 6.441, 5.949], [1.171, 7.536, 9.976], [5.473, 0.71, 6.84], [5.854, 5.667, 12.154], [7.048, 4.171, 8.244], [7.805, 9.361, 12.363], [9.766, 10.467, 7.955], [9.001, 0.188, 10.367], [5.521, 8.24, 10.057], [3.242, 9.639, 9.973], [3.138, 0.706, 9.624], [6.516, 2.786, 10.486], [10.131, 8.534, 11.698], [3.003, 5.303, 5.411], [2.064, 6.485, 7.574], [7.967, 4.906, 13.958], [9.168, 4.253, 13.12], [1.633, 3.922, 9.258], [4.257, 5.496, 12.379], [3.913, 1.186, 6.684], [8.784, 9.216, 11.047], [7.121, 4.145, 9.886], [4.991, 10.027, 12.115], [4.65, 5.062, 18.084], [9.46, 9.825, 6.465], [6.405, 7.134, 12.529], [7.665, 1.368, 8.297], [1.809, 9.397, 6.207], [8.132, 8.099, 10.011], [6.841, 5.403, 7.189], [6.835, 9.361, 8.216], [4.749, 0.668, 14.63], [0.9, 2.744, 10.062], [6.793, 7.977, 9.071], [0.389, 10.054, 5.681], [3.007, 0.001, 5.974], [4.402, 0.717, 13.064], [3.948, 2.685, 5.965], [3.13, 4.515, 9.288], [1.074, 7.456, 8.41], [0.328, 6.162, 5.644], [9.141, 1.09, 8.971], [9.542, 6.713, 6.522], [4.841, 2.171, 12.448], [3.537, 4.511, 7.738], [4.626, 1.113, 10.103], [6.125, 8.677, 14.679], [9.891, 5.994, 11.329], [3.166, 1.264, 8.129], [1.465, 8.93, 7.769], [4.032, 3.571, 10.238], [3.649, 7.925, 11.804], [2.218, 7.992, 5.445], [5.339, 3.288, 15.774], [9.672, 4.427, 11.604], [8.254, 5.712, 6.409], [1.843, 1.441, 10.294], [6.946, 0.243, 7.346], [5.006, 2.456, 10.868], [9.805, 8.784, 25.152], [2.801, 2.286, 23.583], [8.05, 4.69, 25.578], [8.054, 0.876, 24.063], [9.799, 2.289, 23.58], [4.552, 0.876, 24.066], [4.732, 5.216, 20.112], [8.118, 8.976, 21.717], [2.802, 7.534, 23.566], [1.053, 9.928, 25.584], [7.994, 1.163, 21.906], [8.056, 9.933, 25.584], [9.803, 5.007, 23.764], [6.304, 8.785, 25.156], [6.302, 10.261, 23.774], [1.055, 6.122, 24.046], [9.949, 0.852, 16.232], [9.736, 1.175, 20.034], [4.55, 9.932, 25.589], [0.882, 6.121, 18.058], [9.808, 7.535, 23.564], [2.804, 3.54, 25.164], [6.302, 3.543, 25.159], [8.051, 2.247, 25.535], [2.734, 2.394, 21.36], [9.801, 3.541, 25.162], [9.804, 10.261, 23.768], [10.15, 3.431, 17.214], [4.764, 10.466, 20.001], [8.025, 5.13, 20.293], [4.554, 2.245, 25.54], [4.358, 3.644, 21.355], [6.288, 7.844, 21.442], [1.053, 0.875, 24.062], [9.813, 7.856, 21.528], [0.974, 6.349, 21.881], [1.053, 7.486, 25.522], [9.771, 2.58, 21.496], [1.053, 4.684, 25.58], [1.052, 4.964, 20.166], [2.859, 0.736, 20.118], [4.29, 8.842, 21.184], [6.303, 5.008, 23.758], [8.056, 7.492, 25.517], [6.298, 2.287, 23.579], [2.805, 5.005, 23.766], [2.746, 7.584, 21.479], [8.054, 6.125, 24.044], [7.348, 0.56, 15.608], [4.554, 4.689, 25.58], [6.353, 6.476, 20.0], [2.803, 8.783, 25.154], [1.004, 1.139, 21.888], [0.929, 10.47, 20.132], [1.049, 2.242, 25.536], [4.606, 6.418, 21.921], [9.811, 6.625, 19.876], [8.108, 6.44, 21.893], [6.305, 7.538, 23.565], [2.517, 4.22, 16.348], [1.086, 3.668, 21.749], [2.832, 6.117, 20.069], [1.693, 8.589, 19.026], [8.043, 3.699, 21.791], [4.556, 7.491, 25.517], [4.859, 10.276, 17.959], [6.287, 2.541, 21.455], [2.803, 10.259, 23.77], [6.402, 9.207, 19.97], [4.648, 1.154, 21.883], [4.553, 6.124, 24.045], [8.054, 10.402, 20.19], [4.573, 5.98, 15.427], [6.295, 5.372, 10.598], [3.754, 2.111, 17.512], [1.113, 0.713, 18.227], [5.417, 1.181, 16.605], [7.427, 8.176, 13.769], [6.398, 3.963, 19.966], [8.721, 10.187, 16.339], [4.271, 4.623, 16.384], [8.1, 5.183, 18.101], [8.722, 8.912, 14.917], [10.015, 8.479, 17.094], [6.593, 4.634, 13.162], [2.771, 0.637, 12.919], [1.682, 2.281, 17.199], [6.379, 1.235, 19.893], [0.255, 7.706, 18.462], [1.24, 2.507, 14.816], [8.103, 10.152, 18.01], [9.743, 4.014, 19.963], [7.452, 2.466, 17.611], [9.79, 9.109, 19.782], [1.151, 8.905, 21.558], [2.133, 3.388, 19.481], [1.996, 0.132, 15.708], [8.172, 6.477, 14.278], [1.432, 0.853, 14.209], [8.442, 3.787, 17.101], [7.973, 4.122, 15.375], [10.491, 0.208, 13.578], [1.657, 6.514, 12.263]]}, "structure_after_r2SCAN": {"cell_angstrom": [10.5, 10.5, 31.0], "elements": "O O Si O Si O Si O O O O Si O Si O O Si O O O O O O Si O O O O Si O O O Si Si Si O O Si O O Si O Si O O Si Si O O Si O Si Si O Si Si O O O O O O O O O O O Si O O Si Si Hf O O Hf O Hf Hf O O O O O O Hf O Hf O O O O O Hf Hf O Hf Hf O O Hf Hf O O Hf Hf Hf O O Hf O Hf O O O O O O Hf Hf O O O Hf O Hf O O O O O O O O O O O O Hf O O O Hf Hf O O O O Pa Mo O Mo Mo O O O O O Pa O Mo O O O O O O O O O Mo Mo O O O", "tags": "1110001100010010101011111100111101111010010011000101000010111001101101012222221122122222112122221221112112112121112222121212112111211111211211211111111111111111111111111111111", "positions_angstrom": [[8.633, 4.19, 10.44], [3.212, 5.932, 10.077], [0.468, 7.182, 11.4], [10.055, 2.446, 9.207], [4.059, 4.326, 6.257], [10.076, 6.903, 8.049], [3.185, 6.432, 11.635], [0.394, 3.416, 11.48], [9.13, 8.247, 6.17], [6.52, 6.773, 8.012], [8.006, 0.011, 6.102], [4.428, 9.019, 10.93], [5.602, 4.932, 6.191], [1.937, 6.441, 5.949], [1.162, 7.476, 9.976], [5.473, 0.71, 6.84], [5.865, 5.628, 12.182], [7.048, 4.171, 8.244], [7.865, 9.329, 12.416], [9.766, 10.467, 7.955], [8.989, 0.184, 10.37], [5.495, 8.223, 10.017], [3.224, 9.654, 9.994], [3.135, 0.721, 9.629], [6.572, 2.758, 10.44], [10.175, 8.572, 11.664], [3.003, 5.303, 5.411], [2.064, 6.485, 7.574], [7.926, 4.839, 14.036], [9.102, 4.18, 13.157], [1.643, 3.941, 9.289], [4.265, 5.499, 12.405], [3.913, 1.186, 6.684], [8.79, 9.209, 11.058], [7.145, 4.148, 9.883], [5.051, 10.027, 12.054], [4.545, 4.863, 18.309], [9.46, 9.825, 6.465], [6.465, 7.085, 12.493], [7.665, 1.368, 8.297], [1.809, 9.397, 6.207], [8.121, 8.098, 10.026], [6.841, 5.403, 7.189], [6.835, 9.361, 8.216], [4.992, 0.639, 14.541], [0.89, 2.765, 10.079], [6.793, 7.977, 9.071], [0.389, 10.054, 5.681], [3.007, 0.001, 5.974], [4.525, 0.726, 13.016], [3.948, 2.685, 5.965], [3.149, 4.521, 9.294], [1.074, 7.456, 8.41], [0.328, 6.162, 5.644], [9.141, 1.09, 8.971], [9.542, 6.713, 6.522], [4.912, 2.179, 12.395], [3.537, 4.511, 7.738], [4.644, 1.109, 10.068], [6.041, 8.57, 14.622], [9.878, 6.019, 11.489], [3.166, 1.264, 8.129], [1.465, 8.93, 7.769], [4.07, 3.566, 10.212], [3.679, 7.932, 11.817], [2.218, 7.992, 5.445], [5.074, 3.173, 15.822], [9.648, 4.436, 11.663], [8.254, 5.712, 6.409], [1.85, 1.467, 10.307], [6.946, 0.243, 7.346], [5.056, 2.45, 10.814], [9.778, 8.489, 25.431], [2.774, 1.992, 23.862], [8.023, 4.396, 25.858], [8.026, 0.582, 24.342], [9.772, 1.994, 23.859], [4.525, 0.582, 24.346], [4.711, 4.943, 20.325], [8.087, 8.674, 21.983], [2.774, 7.24, 23.846], [1.026, 9.634, 25.863], [7.971, 0.881, 22.203], [8.029, 9.638, 25.863], [9.776, 4.712, 24.043], [6.276, 8.491, 25.435], [6.274, 9.966, 24.053], [1.027, 5.827, 24.326], [9.874, 0.516, 16.402], [9.722, 0.862, 20.353], [4.522, 9.637, 25.868], [0.807, 5.833, 18.36], [9.781, 7.24, 23.843], [2.776, 3.245, 25.444], [6.275, 3.248, 25.439], [8.023, 1.952, 25.815], [2.716, 2.06, 21.689], [9.774, 3.246, 25.441], [9.777, 9.966, 24.047], [9.875, 3.022, 17.419], [4.754, 10.202, 20.215], [7.992, 4.833, 20.558], [4.527, 1.95, 25.819], [4.276, 3.343, 21.531], [6.253, 7.554, 21.704], [1.026, 0.581, 24.341], [9.785, 7.554, 21.807], [0.934, 6.046, 22.173], [1.026, 7.191, 25.801], [9.747, 2.286, 21.78], [1.026, 4.39, 25.859], [0.978, 4.72, 20.427], [2.832, 0.476, 20.374], [4.238, 8.546, 21.383], [6.276, 4.713, 24.038], [8.028, 7.198, 25.797], [6.271, 1.993, 23.858], [2.777, 4.71, 24.045], [2.738, 7.268, 21.768], [8.026, 5.831, 24.324], [7.13, 0.213, 16.114], [4.527, 4.394, 25.859], [6.325, 6.206, 20.256], [2.775, 8.488, 25.433], [0.989, 0.82, 22.172], [0.915, 10.177, 20.355], [1.021, 1.947, 25.816], [4.59, 6.121, 22.19], [9.782, 6.315, 20.164], [8.076, 6.141, 22.168], [6.278, 7.243, 23.845], [2.258, 3.98, 16.57], [1.098, 3.36, 21.975], [2.789, 5.812, 20.353], [1.614, 8.358, 19.132], [8.005, 3.406, 22.064], [4.529, 7.197, 25.797], [4.788, 10.2, 18.192], [6.255, 2.259, 21.734], [2.776, 9.965, 24.05], [6.364, 8.928, 20.231], [4.604, 0.867, 22.168], [4.526, 5.829, 24.324], [8.024, 10.115, 20.47], [4.226, 5.804, 15.721], [6.28, 5.323, 10.62], [3.749, 2.18, 17.809], [1.043, 0.489, 18.485], [5.064, 1.026, 16.643], [7.419, 8.118, 13.8], [6.357, 3.688, 20.243], [8.624, 9.897, 16.638], [4.031, 4.406, 16.635], [8.028, 4.906, 18.356], [8.614, 8.779, 15.086], [9.836, 8.108, 17.322], [6.55, 4.589, 13.224], [2.882, 0.659, 13.022], [1.598, 2.146, 17.598], [6.374, 0.956, 20.202], [0.162, 7.437, 18.704], [0.924, 2.194, 14.729], [8.199, 9.916, 18.373], [9.699, 3.721, 20.262], [7.07, 2.373, 17.623], [9.768, 8.779, 20.049], [1.154, 8.582, 21.757], [1.924, 3.109, 19.586], [2.636, 0.563, 16.096], [8.132, 6.411, 14.326], [1.719, 0.685, 14.477], [8.234, 3.585, 17.222], [7.923, 4.093, 15.487], [11.068, -0.51, 14.137], [1.689, 6.528, 12.268]]}, "run_times": ["melt and quench of 2 cells with the learned potential PET-MAD, 64 runs (175 atoms): 2,319 to 5,600 s each on 4 vCPUs (AMD EPYC, Intel Xeon).", "r²SCAN relaxation, 127 runs (175 atoms): 278 to 2,631 s each on 16 vCPUs (AMD EPYC, Intel Xeon).", "HSE06 single point, 4 runs (175 atoms): 526 to 1,227 s each on 16 vCPUs (AMD EPYC, Intel Xeon)."]}